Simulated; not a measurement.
{"formula": "Y2O3", "space_group": "C2/m", "property": "Seebeck coefficient against doping and temperature", "of": {"carriers": "holes"}, "method": {"name": "Boltzmann equation at a constant relaxation time, on HSE06's bands with spin–orbit coupling, as our own script fitted them to its levels and r²SCAN's", "program": "The DFT code and BoltzTraP2 26.3.1", "known_error": "In our only tests with gaps over 1 eV in r²SCAN, on three oxides and TiCoSb, whose gaps reach 2.2 eV, it fell short of all 14 measured coefficients, typically by a third. Our checks add no k-points between the lines that a note describes, so a value can occasionally be off by several times what they show, above all where many bands cross near an edge, as in a supercell."}, "notes": ["Each mass is that of one parabolic band with as many holes and the same conductivity or Seebeck coefficient.", "The values without an axis are for grains of all orientations side by side. In so low a symmetry the axes are the conductivity's principal ones, which are found anew at each doping and temperature.", "While one sign of carrier conducts, the coefficient depends on how the relaxation time changes with energy, and not on its length. The second set of values has scattering in proportion to the density of states, which in doped crystals missed measurements by more, nearly always falling short, and sometimes had the wrong sign.", "Doping only moves the Fermi level in the static crystal's bands, which is crude at 10²¹ per cm³. Phonon drag and polarons are left out, and whether the crystal can be so doped or so heated isn't calculated.", "The remaining notes are on the crystal's structure and ground state.", "A real form can lie above another if it is made at high pressure or temperature. DFT can also misrank two forms, as r²SCAN puts rutile above anatase, and hcp Co above bcc.", "The gap in r²SCAN is typically 20 to 30% too narrow, by our tests."], "caution": "Some of these results are doubtful; see the notes after them.", "values": {"net_doping_per_cm3": [1e+18, 1e+19, 1e+20, 1e+21], "seebeck_coefficient_microvolt_per_K": {"300 K": [696, 499, 311, 157], "600 K": [808, 609, 412, 221], "900 K": [849, 651, 453, 256]}, "seebeck_coefficient_with_scattering_by_density_of_states_microvolt_per_K": {"300 K": [569, 372, 188, 73], "600 K": [711, 513, 318, 145], "900 K": [782, 583, 386, 198]}, "seebeck_coefficient_by_axis_microvolt_per_K": {"best conducting": {"300 K": [689, 492, 301, 144], "600 K": [796, 598, 401, 211], "900 K": [840, 642, 444, 247]}, "second": {"300 K": [675, 478, 294, 159], "600 K": [807, 609, 412, 224], "900 K": [849, 651, 452, 256]}, "third": {"300 K": [748, 551, 357, 173], "600 K": [824, 626, 427, 230], "900 K": [862, 664, 465, 268]}}, "conductivity_over_relaxation_time_1e18_per_ohm_m_s": {"300 K": [0.0094, 0.094, 0.91, 8.3], "600 K": [0.0072, 0.072, 0.71, 6.7], "900 K": [0.0056, 0.056, 0.56, 5.3]}, "conductivity_over_relaxation_time_by_axis_1e18_per_ohm_m_s": {"best conducting": {"300 K": [0.012, 0.12, 1.2, 10], "600 K": [0.0084, 0.084, 0.83, 7.7], "900 K": [0.0062, 0.062, 0.62, 5.8]}, "second": {"300 K": [0.01, 0.1, 0.98, 8.1], "600 K": [0.0075, 0.074, 0.74, 6.9], "900 K": [0.0058, 0.058, 0.58, 5.5]}, "third": {"300 K": [0.0058, 0.058, 0.6, 6.8], "600 K": [0.0057, 0.058, 0.57, 5.6], "900 K": [0.0048, 0.048, 0.48, 4.6]}}, "fermi_level_below_the_valence_band_top_eV": {"300 K": [-0.13, -0.07, -0.01, 0.07], "600 K": [-0.34, -0.23, -0.1, 0.03], "900 K": [-0.58, -0.41, -0.23, -0.04]}, "conductivity_mass_in_electron_masses": {"300 K": [3.0, 3.0, 3.1, 3.4], "600 K": [3.9, 3.9, 3.9, 4.2], "900 K": [5.0, 5.0, 5.1, 5.3]}, "seebeck_mass_in_electron_masses": {"300 K": [4.8, 4.8, 5.2, 6.5], "600 K": [5.7, 5.7, 5.7, 5.7], "900 K": [5.2, 5.2, 5.2, 5.1]}, "highest_power_factor_over_relaxation_time_1e10_W_per_m_K2_s": {"300 K": 20, "600 K": 33, "900 K": 35}, "doping_at_that_power_factor_per_cm3": {"300 K": 1e+21, "600 K": 1e+21, "900 K": 1e+21}, "seebeck_coefficient_at_that_power_factor_microvolt_per_K": {"300 K": 157, "600 K": 221, "900 K": 256}, "gap_of_these_bands_eV": 5.6}, "structure": {"cell": {"a": 13.947, "b": 3.489, "c": 8.613, "beta": 100.2}, "sites": [["Y", "4i", 0.1353, 0, 0.4875], ["Y", "4i", 0.1906, 0, 0.137], ["Y", "4i", 0.4671, 0, 0.1866], ["O", "2a", 0, 0, 0], ["O", "4i", 0.0291, 0, 0.6569], ["O", "4i", 0.2934, 0, 0.3767], ["O", "4i", 0.3254, 0, 0.0302], ["O", "4i", 0.3724, 0, 0.7177]], "relaxed_in": "r²SCAN", "starting_structure": "a calculated one from the Materials Project"}, "ground_state": {"method": "r²SCAN", "program": "dft", "energy_above_hull_meV_per_atom": 34, "magnetic_order": "none"}, "notes_on_the_results": {"notes": ["The bands are r²SCAN's, corrected by a fit to HSE06's own levels at 51 k-points. Near the edges the fit misses a point that is left out of it by about 8 meV, on average.", "The bands have a gap of 5.60 eV, against a gap of 4.58 eV in r²SCAN with spin–orbit coupling.", "Within 0.3 eV of their top, the valence bands have maxima at Γ (one valley), at Γ (one valley, 0.06 eV lower), at the zone-boundary point k = (0, 0, 0.5) (one valley, 0.11 eV lower), at a point near k = (1, 0.28, 0) (2 valleys, 0.15 eV lower) and further off at other points. Here k is in the reciprocal axes of the conventional cell. Valleys with a barrier of under 15 meV between them count as one. Where two bands cross, the interpolation can make the crossing look like a valley.", "The sums count the calculated bands' states within 1.2 eV of the band edges, with BoltzTraP2's limit on the Fermi function's argument (fd._FD_XMAX) set to 60. For the second set, our script finds the mean squared velocity at each energy in bins of 0.005 meV, on up to eight randomly shifted k-meshes.", "BoltzTraP2 interpolated the bands from 643 k-points that symmetry leaves distinct, and misses further points near the edges by about 1 meV. The crystal's lattice planes lie up to 8.5 Å apart, so each k-point near a band edge was put on a line of 12 across the zone, at right angles to those planes. As a check, the sums were repeated with lines of half as many, and with a Fourier series that is smoother from one line to the next, each time with other random shifts. That changes the given tables of Seebeck coefficients and conductivities by 3% or less, with a coefficient's size taken as at least 86 μV/K and at most 500.", "The highest power factor is sought among the dopings of 10¹⁷ to 10²¹ per cm³ that give the coefficient the carriers' own sign, and leave the Fermi level within 0.5 eV of the gap. At 300, 600 and 900 K it is still rising at one of those limits.", "The remaining notes are on the crystal's structure and ground state.", "The crystal lies 34 meV per atom above another structure of this formula, a measured one (COD 1513300) in space group Ia-3."]}, "run_times": {"this_property": ["r²SCAN+SOC single point with band energies, 9 runs (15 atoms, 60 k-points): from 7 s (bands at 9 k-points) to 61 s (bands at 110 k-points) on 16 vCPUs, summing to 4.3 min.", "Gaussian-process model of a hybrid's correction to the bands, 4 runs: 2 to 3 s each on 4 vCPUs (Intel Xeon), summing to 9 s.", "HSE06+SOC single point with band energies, 3 runs (15 atoms, 25 k-points, light settings): from 92 s to 2.9 min (both of those: bands at 12 k-points) on 16 vCPUs (AMD EPYC), summing to 6.2 min.", "BoltzTraP2, band interpolation and Boltzmann transport, 3 runs (15 atoms, 15 bands): from 29 s (328 irreducible k-points) to 36 s (643 irreducible k-points) on 4 vCPUs (AMD EPYC), summing to 97 s.", "BoltzTraP2, band interpolation and search for valleys (15 atoms, 15 bands, 209 irreducible k-points): 3 s on 4 vCPUs (AMD EPYC).", "Together these used 2.9 vCPU-hours."]}}